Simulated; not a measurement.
{"material": "amorphous Hf₄₈Si₂₂Al₂₁La₉ oxide", "family": "amorphous high-κ oxides", "design": {"base": "Hf", "second": "Al", "second_percent": 21, "third": "Si", "third_percent": 22, "fourth": "La", "fourth_percent": 9, "nitrogen": 0}, "nominal_atomic_percent": {"Al": 7.37, "Hf": 16.84, "La": 3.16, "O": 64.91, "Si": 7.72}, "method": "The learned potential PET-MAD-S 1.6 cooled 6 melts of about 101 atoms (starting temperature 4100 to 4400 K) at 89 to 96 K/ps, with its pressure corrected to DFT's, to 45% of their starting temperature, and then to 300 K in a few ps. r²SCAN+rVV10 then relaxed each glass's atoms and volume at 0 K. Springs kept the hot anions from pairing. So fast a quench leaves more disorder than a real glass has, and the composition may really crystallise or unmix. VASP then calculated the cells in r²SCAN+rVV10 at one k-point, without spin. A cell counts as relaxed if no force is over 0.15 eV/Å. A learned potential proposes how the ions follow a strain or a field, and directions in which it slides are pinned. That can leave one cell's modulus a fifth too high. The moduli are Voigt's averages, an upper bound. Neighbours are counted within 1.32 times the cation's usual distance to its three nearest anions, and their means are over the cations. The mean bond length averages each kind of bond's median. The formation energy is from the elements' crystals and molecules, whose runs had their own cutoff and k-meshes, with no correction. ε∞ and the Born charges are plain r²SCAN's. The spectrum is VASP's r²SCAN+U, with a U of 3 eV on La's 4f shell, in Dudarev's form. It is of independent electrons on a 2×2×2 mesh, with the empty bands raised by HSE06's shift from r²SCAN+U's levels. Tauc's line is fitted where α is 30,000 to 200,000 per cm, and no gap is given where it ends well below the cells' lowest transitions. The index is at 633 nm, from ε∞ in a finite field, with that spectrum's dispersion.", "check_against_measurements": {"summary": "Against measurements on dense films and bulk glasses of oxides and oxynitrides, this method's mean error, and its root-mean-square error in a change, were: density 1% low and 5% (45 cases); Young's modulus 18% low and 21% (29 cases); index 1% high and 3% (34 cases); dielectric constant κ 3% low and 37% (76 cases); Tauc gap 13% low and 23% (31 cases, and 1 with no value). Over amorphous materials of all sorts, they were 1% high and 2% for 50 bond lengths, and 1% high and 13% for 53 coordination numbers. No formation energy or thermal conductivity was compared. Those cases had no U on La, so the Tauc gap and the index with it haven't been compared with measurements.", "properties": {"density": {"bar": "met", "least_change_taken_as_resolved": "12%"}, "Young's modulus": {"bar": "missed, with an error in a change of 21% (23% among films), against a bar of 11% and 64% for predicting no change", "least_change_taken_as_resolved": "26%"}, "refractive index": {"bar": "missed, with an error in a change of 4.1% among films, against a bar of 3.5% and 19% for predicting no change", "least_change_taken_as_resolved": "7%"}, "dielectric constant κ": {"bar": "missed, with an error in a change of 37% (45% among films), against a bar of 15% and 90% for predicting no change", "least_change_taken_as_resolved": "57%"}, "Tauc gap": {"bar": "missed, with an error in a change of 23%, against a bar of 9% and 39% for predicting no change", "least_change_taken_as_resolved": "26%"}, "mean bond length": {"bar": "missed, with an error in a change of 2.7% among films, against a bar of 2% and 22% for predicting no change", "least_change_taken_as_resolved": "4%"}, "mean coordination number": {"bar": "missed, with an error in a change of 13% (15% among films), against a bar of 10% and 69% for predicting no change", "least_change_taken_as_resolved": "17%"}}}, "density_g_per_cm3": {"mean": 6.419, "standard_error": 0.063, "cells": 6}, "youngs_modulus_gpa": {"mean": 119.937, "standard_error": 4.504, "cells": 5}, "refractive_index": {"mean": 1.877, "standard_error": 0.013, "cells": 4}, "static_dielectric_constant": {"mean": 13.153, "standard_error": 1.015, "cells": 4}, "tauc_gap_ev": {"mean": 5.859, "standard_error": 0.049, "cells": 4}, "mean_coordination": {"mean": 5.509, "standard_error": 0.039, "cells": 6}, "mean_bond_length_angstrom": {"mean": 2.025, "standard_error": 0.007, "cells": 6}, "formation_energy_ev_per_atom": {"mean": -3.463, "standard_error": 0.008, "cells": 6}, "reuss_lower_bound_on_youngs_modulus_gpa": 110.774, "neighbours": {"Al": {"O": {"number": 4.444, "median_distance_angstrom": 1.791}}, "Hf": {"O": {"number": 6.343, "median_distance_angstrom": 2.102}}, "La": {"O": {"number": 7.158, "median_distance_angstrom": 2.532}}, "O": {"Al": {"number": 0.51, "median_distance_angstrom": 1.791}, "Hf": {"number": 1.651, "median_distance_angstrom": 2.102}, "La": {"number": 0.347, "median_distance_angstrom": 2.532}, "Si": {"number": 0.472, "median_distance_angstrom": 1.635}}, "Si": {"O": {"number": 4.022, "median_distance_angstrom": 1.635}}}, "spectrum": {"note": "Near and below the gap it includes the defect states that so fast a quench leaves.", "photon_energy_ev": [4.9, 5.4, 5.9, 6.4, 6.9, 7.4, 7.9, 8.4, 8.9], "epsilon_2": [0.0, 0.001, 0.052, 0.312, 1.01, 2.123, 3.052, 3.613, 3.919]}, "notes_on_the_results": {"remarks": ["Cell 6 gave no elastic constants. They came out unstable, which this method's noise can cause.", "HSE06's highest filled and lowest empty levels at Γ, which may be a defect's, lie 5.61, 5.53, 5.79, 5.36 eV apart in the cells. It puts the six levels on each side of the gap 1.14 eV further apart, on average, than r²SCAN+U does.", "Tauc's line is fitted to the cells' mean r²SCAN+U spectrum of independent electrons, raised by that much, where α is 30,000 to 200,000 cm⁻¹. α first reaches 10,000 cm⁻¹ at 6.05 eV and 100,000 cm⁻¹ at 6.75 eV.", "The cells' own indices are 1.849, 1.866, 1.911, 1.881, and those cells' mean density is 6.413 g/cm³."]}, "run_times": ["melt and quench on the learned potential PET-MAD-S 1.6 (with VASP's single points, to correct its pressure), 6 runs (100 to 102 atoms): 6,042 to 7,813 s each on 4 vCPUs (AMD EPYC, Intel Xeon).", "r²SCAN+rVV10 relaxation in VASP, 6 runs (100 to 102 atoms): 386 to 1,199 s each on 16 vCPUs (AMD EPYC, Intel Xeon).", "r²SCAN response to a field in VASP, 4 runs (100 to 102 atoms): 1,873 to 2,863 s each on 16 vCPUs (AMD EPYC).", "r²SCAN+rVV10 force constants in VASP, 4 runs (100 to 102 atoms): 563 to 1,161 s each on 16 vCPUs (AMD EPYC, Intel Xeon).", "r²SCAN+rVV10 elastic constants in VASP, 5 runs (100 to 102 atoms): 1,410 to 3,441 s each on 16 vCPUs (AMD EPYC).", "HSE06 levels in VASP, 4 runs (100 to 102 atoms): 271 to 434 s each on 16 vCPUs (AMD EPYC).", "r²SCAN+rVV10 elastic constants in VASP, with no result: 1,547 s on 16 vCPUs (Intel Xeon).", "r²SCAN+U levels in VASP, 4 runs (100 to 102 atoms): 151 to 216 s each on 4 vCPUs (AMD EPYC).", "r²SCAN+U optical spectrum in VASP, 4 runs (100 to 102 atoms): 607 to 811 s each on 16 vCPUs (AMD EPYC)."]}